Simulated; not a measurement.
{"formula": "AgIn2PSe2", "space_group": "I-4m2", "property": "spin–orbit splittings at the band edges", "method": {"name": "r²SCAN with spin–orbit coupling", "program": "dft", "known_error": "In our tests on 11 semiconductors with no atom heavier than tellurium, r²SCAN's split-off energies were typically 5% under the measured ones (in Carrier and Wei, arXiv:cond-mat/0403409), while its gaps are usually too narrow, and its spin splittings have had only one test against measurement (Sakano et al., arXiv:1205.3005)."}, "notes": ["The bands, and so the gap, were made self-consistent with spin–orbit coupling, with no atom moved.", "The remaining notes are on the crystal's structure and ground state.", "r²SCAN+rVV10 puts Cu's and Ag's filled d levels too high, so such a compound's gap is typically 0.6 to 1.1 eV too narrow, and can close."], "caution": "Some of these results are doubtful; see the notes after them.", "structure": {"cell": {"a": 4.181, "c": 18.456}, "sites": [["Ag", "2a", 0, 0, 0], ["In", "4e", 0, 0, 0.329], ["P", "2c", 0, 0.5, 0.25], ["Se", "4f", 0, 0.5, 0.5865]], "relaxed_in": "r²SCAN+rVV10", "starting_structure": "a calculated one, made by putting other elements into a structure from the Materials Project or the Crystallography Open Database and relaxing it with the learned potential PET-OMat"}, "values": {"r²SCAN_gap_without_the_coupling_eV": 0.37, "r²SCAN_gap_with_the_coupling_eV": 0.32, "valence_top_at": "Γ", "conduction_bottom_at": "Γ", "valence_spin_splitting_meV": 0, "valence_spin_splitting_coefficient_α_eV_Å": "under 0.05", "conduction_spin_splitting_meV": 0, "conduction_spin_splitting_coefficient_α_eV_Å": 0.14}, "ground_state": {"method": "r²SCAN+rVV10", "program": "dft", "energy_above_hull_meV_per_atom": 16, "magnetic_order": "none"}, "notes_on_the_results": {"notes": ["r²SCAN's gap with the coupling, 0.32 eV, is well under HSE06's with spin–orbit coupling, 0.81, which can make the spin splittings many times too large.", "Without the coupling, neither edge is a threefold level that lies clear of the other bands, so no split-off energy is given.", "Spins at the valence edge: the band's two branches lie within 1 meV of each other. Near Γ they have no splitting that is linear in k, or one with a coefficient under 0.05 eV Å.", "Spins at the conduction edge: the band's two branches lie within 1 meV of each other. Near Γ they part by 2αk, with a linear coefficient α of 0.14 eV Å across [0 0 1] and next to nothing along it. The spins turn the opposite way to k as k goes round the point, in Dresselhaus's pattern. Their component along any one axis makes up at most 50% of their squared length, with each direction of k weighted by its splitting squared."]}, "run_times": {"this_property": ["r²SCAN single point, 2 runs (6 atoms): 6 s (64 k-points) and 14 s (243 k-points) on 4 vCPUs (Intel Xeon).", "r²SCAN single point with band energies, 3 runs (6 atoms, 144 k-points): from 6 s (bands at 3 k-points) to 18 s (bands at 92 k-points) on 4 vCPUs, summing to 35 s.", "r²SCAN+SOC single point with band energies (6 atoms, 100 k-points, with a search for the band edges): 58 s on 16 vCPUs (Intel Xeon).", "Together these used 19 vCPU-minutes."]}}